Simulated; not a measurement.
{"formula": "Zn3GaAlSe6", "space_group": "R3", "property": "point defect", "of": {"defect": "N on Se's site", "site": ["Se", "9b", 0.0005, 0.3363, 0.127]}, "method": {"name": "HSE06 supercell at one k-point, with the atoms held where r²SCAN left them after a search in PBEsol, and corrected for its size", "program": "VASP 6.6.1, with our DFT code for the band gap and the permittivities, and pydefect 0.10.1 for the correction", "known_error": "Only two deep acceptors' levels were checked, which were 0.06 and 0.13 eV deeper than measured; it binds localised holes less deeply than our study in r²SCAN, by up to 2 eV in the widest gaps."}, "notes": ["Only the nearest neighbours are listed, so longer bonds may be left out.", "The remaining notes are on the crystal's structure and ground state.", "The gap in r²SCAN is typically 20 to 30% too narrow, by our tests."], "caution": "Some of these results are doubtful; see the notes after them.", "structure": {"cell": {"a": 6.867, "c": 19.354}, "sites": [["Zn", "9b", 0.0057, 0.3154, 0], ["Ga", "3a", 0, 0, 0.1647], ["Al", "3a", 0, 0, 0.5006], ["Se", "3a", 0, 0, 0.2907], ["Se", "3a", 0, 0, 0.6261], ["Se", "3a", 0, 0, 0.9478], ["Se", "9b", 0.0005, 0.3363, 0.127]], "relaxed_in": "r²SCAN", "starting_structure": "a calculated one, made by putting other elements into a structure from the Materials Project or the Crystallography Open Database and relaxing it with the learned potential PET-OMat"}, "values": {"host_band_gap_eV": 2.58, "stable_charges": [0, -1], "further_charges_may_be_stable": true, "transition_levels": [{"charges": "0/-1", "above_valence_band_eV": null, "below_conduction_band_eV": null}]}, "ground_state": {"method": "r²SCAN", "program": "our DFT code", "energy_above_hull_meV_per_atom": 22, "magnetic_order": "none"}, "notes_on_the_results": {"notes": ["Charges from +1 to −1 were calculated, in a supercell of 55 atoms whose images lie 10.2 Å apart. There, at one mean-value k-point, away from Γ, VASP relaxed twelve defect structures with PBEsol, and then, with r²SCAN, the best at each charge that the defect held. A relaxation stops, often at its first step in the second functional, once it is predicted to gain under 4 meV more in the first or 8 meV in the second, and that gain is counted. One that runs out of steps may have up to 50 meV left. The size correction (after Kumagai and Oba) uses a static permittivity of 9.0 to 9.7 by axis. Of three sites it is on the one that is lowest at a charge of −1, by 0.27 and 0.28 eV in PBEsol. Its other charges were started only there, and on another site its levels may differ. Of the four sites that Se has, only three were calculated.", "VASP then ran HSE06 on two of the defect's structures and on the perfect cell, with the atoms held. Those are the states that were stable in r²SCAN or might become so, and the hybrid hasn't tested any other charge. The valence-band top is the perfect cell's highest level, moved by r²SCAN's step from its k-point to the true top, and the gap of 2.6 eV is HSE06's by our DFT code.", "As the Fermi level rises through the gap, the defect's charge goes from 0 to −1. (0/−1) isn't settled: at a charge of 0, the study in r²SCAN, with self-interaction taken out, traps its hole, and the hybrid binds it less than that study does, and by under 0.6 eV if at all, on a structure from that study. It isn't known whether the defect can turn positive.", "Counting from the valence-band top, the study from r²SCAN's energies, in the same gap, has (0/−1) at 0.50 eV. That study's energy at a charge of 0 isn't plain r²SCAN's, whose self-interaction tends to spread a carrier. The trapped hole's energy is taken from its orbital, as calculated in the same structure without that carrier.", "At a charge of −1, it has 1 Al at 1.80 Å, 1 Ga at 1.86 Å and 1 Zn at 1.93 Å, where Se had 1 Al at 2.41 Å, 1 Ga at 2.42 Å and 1 Zn at 2.46 Å, and lies 0.6 Å off the site.", "With self-interaction taken out, the study in r²SCAN traps a hole 0.50 eV from the valence-band top, at a charge of 0. Methods can differ by half an eV or more on such a carrier, even on one structure.", "These further numbers aren't settled. A state at a charge of 0 isn't counted, since a carrier is bound less than in r²SCAN with its self-interaction taken out. If it is counted, then by HSE06's own states, at 0 and −1, (0/−1) lies 0.19 eV above the valence-band top.", "No starting structure put a second hole into the first one's distortion, so a state with two may lie lower than any here, which would deepen its level or add one.", "HSE06 often makes so wide a gap too narrow, by a few tenths of an eV or, in the widest, by over 2 eV, so levels may lie further from one edge or both than is given, and one just inside the true gap may be missed."]}, "run_times": {"this_property": ["Our DFT code, r²SCAN single point (11 atoms, 50 k-points): 6 s on 4 vCPUs (AMD EPYC).", "Our DFT code, HSE06 single point with band energies (11 atoms, 50 k-points, bands at 2 k-points): 2.1 min on 16 vCPUs (Intel Xeon).", "Our DFT code, r²SCAN single point with band energies (11 atoms, 81 k-points, bands at 4 k-points): 8 s on 4 vCPUs (AMD EPYC).", "Our DFT code, r²SCAN DFPT Γ-point phonons, permittivity and Born charges with their ground state (11 atoms, 4×4×4 k-mesh, further k-points of its own for the field's response): 84 s on 16 vCPUs (AMD EPYC).", "pydefect, finite-size charge corrections, 20 runs: 2 to 3 s each on 4 vCPUs, summing to 43 s.", "Its runs, timed or not, include those on the perfect crystal, and the semilocal search for the defect's structures."]}}